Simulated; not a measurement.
{"step": "H in the O vacancy → the vacancy + H on a nearby anion, in a cell of charge +1", "site": "a vacancy of O", "place": "3.2 Å into the amorphous InGaZnO₄ from interface 1, amorphous InGaZnO₄ under amorphous SiO₂", "stack": "amorphous SiO₂ on amorphous InGaZnO₄ (model 2)", "series": ["the reactions of one O vacancy (at O131, a vacancy of O) in a stack of amorphous SiO₂ on amorphous InGaZnO₄ (model 2), by the reagent", "the step H in the O vacancy → the vacancy + H on a nearby anion, in a cell of charge +1, at the O vacancy of amorphous InGaZnO₄ in a stack of amorphous SiO₂ on amorphous InGaZnO₄ (model 2), by its depth at interface 1, amorphous InGaZnO₄ under amorphous SiO₂"], "model": "The clean cell has 245 atoms and is 11.0 × 11.0 Å in the plane. It repeats 14 Å of amorphous InGaZnO₄ and 13 Å of amorphous SiO₂, with no vacuum. The periodic stack has 14 Å of amorphous InGaZnO₄ and 13 Å of amorphous SiO₂, with two abrupt interfaces and no hydrogen. Both glasses were melted and quenched together, with walls to keep their cations from mixing, on the learned potential NEP89, and then annealed on the learned potential PET-MAD, while a restraint kept the layers from polarising along the normal. This one was chosen from 8 that r²SCAN relaxed, by their energies, gaps, built-in fields and odd coordinations. r²SCAN aged it by keeping whichever of 280 local disturbances lowered it, and relaxed its atoms and its period at a fixed area. It is one model of many possible local structures.", "method": "Plane-wave PAW DFT in our DFT code, with waves that fade out about a cutoff of 510 eV and end at 561, the one k-point (¼, ¼, ¼) and 0.01 eV of Gaussian smearing. A model of springs sketched routes for this step, with its possible partners and the sides from which they meet. A learned potential followed those, and proposed 4 routes. The meta-GGA r²SCAN took a single point at each one's top, and relaxed the ends of the lowest 1, with all atoms free in a fixed lattice. It ran a climbing-image nudged elastic band of five inner images on 1 of them. The screened hybrid HSE06 then relaxed that route's ends and band again. The values in the double range-separated hybrid HISS are single points on HSE06's structures. A charge's periodic images are removed by this study's own solution of Komsa and Pasquarello's model for layered dielectrics. A band edge is the bulk's in the same functional, lined up by the potential in its layer. Every functional's start, top and end were solved with a search for lower electronic states. This is one step at one site of one model, and another mechanism can be lower. The energies have no vibrations, tunnelling or temperature.", "known_errors": "Against 10 measured activation energies of H₂'s reaction with dangling bonds and of the H's loss, with zero-point terms, HSE06 was 0.35 eV off on average (16% of their size). That missed our marks, but beat predicting no change between like cases. The others' mean misses were: HISS 0.36 eV (17%), r²SCAN 0.39 eV (18%). At the Si and Ge of a channel, its barriers counted from H₂ in the gas were on average 0.33 eV too low (21%), and its energies to free an H atom 0.48 eV too high (18%). Some of the measured barriers count from H₂ dissolved in the oxide, which could move that first error by 0.1 eV (6%) either way. Those are all in Si, SiGe, SiC or SiO₂, and no other material's, passivant's or step's energy was checked. In 162 cases drawn at random, a wider search from another seed found a top over 0.1 eV lower in r²SCAN for 11, by up to 1.05 eV (65% of its barrier). In 124 cases, VASP's r²SCAN barrier on the same structures differed by 0.01 eV on average (0.9%).", "notes": ["In HSE06 the program warned that an end may lie above its minimum, which would make the barrier from it too low."], "conventions": "The reaction energy is the end's less the start's. Each is this route's own local minimum, with the reactants or the products side by side, and their lowest form can lie well under it. Atoms keep their numbers in the clean stack, but for added ones and the site's own H, which follow those, and z runs across the layers. Each near atom is given in one periodic image, so a bond may cross the cell's edge. An IAO charge is an atom's charge in our DFT code's intrinsic atomic orbitals. This thin cell's gap is wider than the bulk's, so it can hold a carrier on atoms that it would leave in a thick layer.", "bonds_in_HSE06": {"broken": ["Ga20–H246", "Zn56–O86"], "formed": ["Ga20–Zn56", "O86–H246"]}, "barrier_eV": {"HSE06": 1.3, "HISS": 1.5, "r²SCAN": 1.38}, "reverse_barrier_eV": {"HSE06": 0.45, "HISS": 0.5, "r²SCAN": 0.47}, "reaction_energy_eV": {"HSE06": 0.85, "HISS": 0.99, "r²SCAN": 0.91}, "agreement_of_the_functionals": {"spread_of_the_barrier": "0.20 eV, or 15% of HSE06's barrier", "all_give_the_reaction_energy_one_sign": true}, "paths": {"HSE06": {"distance_along_it_angstrom": [0.0, 1.3, 2.36, 3.56, 4.21, 5.24, 6.09], "uncorrected_energy_eV": [0.0, 0.16, 0.27, 1.3, 0.89, 0.92, 0.86], "lengths_angstrom": {"Ga20–Zn56": [3.11, 3.04, 3.04, 2.77, 2.62, 2.62, 2.64], "Ga20–H246": [1.65, 1.64, 1.66, 1.86, 2.23, 2.27, 2.33], "Zn56–O86": [2.07, 2.14, 2.75, 2.91, 3.05, 3.03, 3.01], "Zn56–H246": [1.87, 1.82, 1.68, 1.83, 2.1, 2.09, 2.08], "O86–H246": [2.6, 2.55, 2.44, 1.34, 0.99, 0.99, 0.98]}}, "r²SCAN": {"distance_along_it_angstrom": [0.0, 0.57, 1.11, 1.72, 2.37, 3.21, 3.34], "uncorrected_energy_eV": [0.0, 0.06, 0.26, 0.67, 1.37, 0.91, 0.91], "lengths_angstrom": {"Ga20–Zn56": [3.1, 3.05, 3.06, 3.0, 2.8, 2.63, 2.63], "Ga20–H246": [1.65, 1.65, 1.66, 1.66, 1.89, 2.31, 2.34], "Zn56–O86": [2.06, 2.16, 2.59, 2.87, 2.84, 3.01, 3.0], "Zn56–H246": [1.85, 1.79, 1.69, 1.64, 1.78, 2.06, 2.05], "O86–H246": [2.58, 2.54, 2.46, 2.05, 1.37, 0.99, 0.99]}}}, "hydrogen's_vibrations_in_r²SCAN": {"moving_atoms_with_all_others_held": ["H246"], "harmonic_modes_per_cm": {"start": [687, 910, 1548], "top": ["1130i", 943, 1253], "end": [766, 975, 3034]}, "zero_point_energy_to_add_eV": {"barrier": {"H": -0.059, "D": -0.042}, "reverse_barrier": {"H": -0.16, "D": -0.113}, "reaction_energy": {"H": 0.101, "D": 0.071}}}, "rates": {"about": "Estimates as (kT/h) exp(−barrier/kT), with any zero-point term above, and with no entropy or tunnelling. They are for atoms that already lie as at that end, so the supply of a reactant isn't in them. A barrier under 0.15 eV has none, nor has a path with no top between its ends, or an end that is held or that lies over a dip. The isotope ratio is from the harmonic partition functions of the modes above. An error of 0.1 eV is a factor of 18 at 125 °C, and of 6 at 400 °C.", "forward at 125 °C": {"log10_per_second": {"HSE06": -2.8, "HISS": -5.3, "r²SCAN": -3.8}, "spread_in_decades": 2.5, "rate_over_that_with_D_for_every_moving_H": 1.8}, "forward at 400 °C": {"log10_per_second": {"HSE06": 3.9, "HISS": 2.4, "r²SCAN": 3.3}, "spread_in_decades": 1.5, "rate_over_that_with_D_for_every_moving_H": 1.6}, "reverse at 125 °C": {"log10_per_second": {"HSE06": 9.2, "HISS": 8.6, "r²SCAN": 9.0}, "spread_in_decades": 0.6, "rate_over_that_with_D_for_every_moving_H": 4.1}, "reverse at 400 °C": {"log10_per_second": {"HSE06": 11.0, "HISS": 10.6, "r²SCAN": 10.8}, "spread_in_decades": 0.4, "rate_over_that_with_D_for_every_moving_H": 2.4}}, "electrons_in_HSE06": {"gap of amorphous InGaZnO₄, eV": 2.62, "start": {"iao_charges": {"H246": -0.29, "Ga20": 0.89, "Ga6": 1.07, "Zn56": 1.51, "O86": -0.98}}, "top": {"iao_charges": {"H246": 0.03, "Ga20": 0.64, "Ga6": 1.07, "Zn56": 1.4, "O86": -0.86}, "localised orbitals over the valence edge of amorphous InGaZnO₄": [{"eV": 0.23, "spin": "both", "filling": 1.0, "largest_shares": {"O86": 0.18, "H246": 0.18, "Zn56": 0.1, "Ga20": 0.1}}]}, "end": {"iao_charges": {"H246": 0.28, "Ga20": 0.45, "Ga6": 1.05, "Zn56": 1.27, "O86": -0.78}, "localised orbitals over the valence edge of amorphous InGaZnO₄": [{"eV": 0.5, "spin": "both", "filling": 1.0, "largest_shares": {"Zn56": 0.2, "Ga20": 0.2, "H246": 0.1, "O111": 0.07}}]}}, "ends_in_HSE06": {"start": [{"atom": "H246", "bonds_angstrom": {"Ga20": 1.654, "Zn56": 1.868}, "bond_angles_degrees": [124.1]}, {"atom": "Ga20", "bonds_angstrom": {"H246": 1.654, "O111": 1.805, "O221": 1.821, "O75": 1.837}, "bond_angles_degrees": [98.8, 103.7, 103.7, 115.1, 117.1, 117.8]}, {"atom": "Ga6", "bonds_angstrom": {"O126": 1.771, "O120": 1.849, "O113": 1.868, "O106": 2.021}, "bond_angles_degrees": [87.3, 94.4, 103.6, 104.5, 123.1, 147.3]}, {"atom": "Zn56", "bonds_angstrom": {"H246": 1.868, "O76": 1.881, "O233": 2.048, "O86": 2.069}, "bond_angles_degrees": [82.4, 96.8, 96.9, 125.2, 125.7, 128.5]}, {"atom": "O86", "bonds_angstrom": {"Ga5": 1.977, "Ga12": 2.005, "Zn56": 2.069, "Zn59": 2.12}, "bond_angles_degrees": [93.6, 102.1, 103.9, 112.4, 118.6, 123.6]}], "end": [{"atom": "H246", "bonds_angstrom": {"O86": 0.984}}, {"atom": "Ga20", "bonds_angstrom": {"O221": 1.852, "O111": 1.862, "O75": 1.898, "Zn56": 2.644}, "bond_angles_degrees": [94.5, 94.9, 98.0, 109.3, 113.1, 139.1]}, {"atom": "Ga6", "bonds_angstrom": {"O126": 1.767, "O120": 1.851, "O113": 1.87, "O106": 2.028}, "bond_angles_degrees": [87.2, 94.5, 103.6, 104.2, 124.8, 146.7]}, {"atom": "Zn56", "bonds_angstrom": {"O76": 1.881, "O233": 2.036, "Ga20": 2.644}, "bond_angles_degrees": [93.2, 100.9, 164.7]}, {"atom": "O86", "bonds_angstrom": {"H246": 0.984, "Ga5": 2.032, "Ga12": 2.065, "Zn59": 2.18}, "bond_angles_degrees": [90.8, 98.6, 103.4, 111.9, 113.4, 131.6]}]}, "near_atoms_in_HSE06_angstrom": {"start": {"H246": [1.2, -0.27, 0.41], "O86": [-1.1, 0.47, -0.53], "Zn56": [-0.12, 0.73, 1.27], "Ga20": [1.01, -1.85, -0.06], "Zn59": [0.2, 0.66, -2.19], "Ga5": [-2.04, -1.24, -0.86], "O75": [-0.7, -2.41, -0.42], "Ga12": [-1.94, 2.27, -0.82], "O111": [1.93, -2.32, -1.54], "O77": [-0.37, 3.21, -0.4], "O233": [-0.23, -0.42, 2.96], "O76": [0.14, 2.38, 2.14], "O221": [1.3, -2.8, 1.46], "O186": [-2.53, 0.8, 2.8], "O127": [-3.43, 1.29, -1.56], "O96": [-2.62, -1.64, -2.53], "O109": [-1.12, 1.43, -3.59], "In36": [1.5, -1.73, 3.16], "Zn48": [3.65, -1.37, -1.78], "O126": [4.01, -1.37, 0.22], "O120": [3.33, -0.51, 2.85], "Si157": [-1.44, 0.19, 3.9], "O113": [3.43, 1.76, 1.66], "Ga6": [4.1, 0.06, 1.27], "Zn58": [1.77, 3.2, 2.57]}, "top, those over 0.1 Å from the start": {"H246": [0.0, 0.0, 0.0], "O86": [-0.99, 0.37, -0.83], "Zn56": [0.48, 0.56, 1.68], "Ga20": [0.79, -1.68, 0.08], "Zn59": [0.31, 0.62, -2.4], "O75": [-0.91, -2.56, -0.24], "Ga12": [-1.81, 2.21, -0.83], "O111": [1.67, -2.07, -1.48], "O77": [-0.26, 3.17, -0.42], "O233": [-0.17, -0.56, 3.15], "O76": [0.38, 2.35, 2.17], "O186": [-2.5, 0.68, 2.87], "O127": [-3.34, 1.22, -1.53], "O96": [-2.54, -1.7, -2.6], "In36": [1.62, -1.99, 3.3], "Zn48": [3.57, -1.41, -1.69], "O120": [3.11, -0.42, 2.82], "Si157": [-1.4, 0.11, 3.99], "Ga6": [4.15, 0.04, 1.35], "Zn58": [1.92, 3.35, 2.59]}, "end, those over 0.1 Å from the start": {"H246": [-0.52, 0.26, -0.19], "O86": [-1.21, 0.38, -0.87], "Zn56": [0.55, 0.58, 1.57], "Ga20": [0.88, -1.59, 0.1], "Zn59": [0.31, 0.63, -2.42], "Ga5": [-2.14, -1.42, -0.93], "O111": [1.78, -2.11, -1.45], "O233": [-0.15, -0.47, 3.17], "O76": [0.28, 2.35, 2.17], "O96": [-2.67, -1.72, -2.61], "In36": [1.54, -1.86, 3.25], "Zn58": [1.84, 3.28, 2.63]}}, "run_times": ["r²SCAN relaxation in our DFT code (245 atoms): 64 s on 16 vCPUs (AMD EPYC).", "r²SCAN single point with a search for lower states in our DFT code, 4 runs (245 atoms): 119 to 201 s each on 16 vCPUs (AMD EPYC, Intel Xeon).", "sketches of the reaction's routes from a model of springs: 3 s on 2 vCPUs (AMD EPYC).", "searches for saddles and their ends with a learned potential, and not DFT (245 atoms): 44 s on one shared H100.", "r²SCAN single point in our DFT code, 4 runs (245 atoms): 38 to 46 s each on 16 vCPUs (AMD EPYC).", "r²SCAN relaxation of a reaction's end in our DFT code, 2 runs (245 atoms): 82 to 89 s each on 16 vCPUs (AMD EPYC).", "r²SCAN elastic band in our DFT code (245 atoms): 672 s on 16 vCPUs (AMD EPYC).", "HSE06 relaxation in our DFT code (245 atoms): 499 s on 16 vCPUs (AMD EPYC).", "HSE06 single point with a search for lower states in our DFT code, 3 runs (245 atoms): 35 to 36 s each on one H200.", "HSE06 relaxation of a reaction's end in our DFT code, 2 runs (245 atoms): 17 to 19 s each on one H200.", "HSE06 elastic band in our DFT code (245 atoms): 90 s on one H200.", "HSE06 single point with a search for lower states in our DFT code (245 atoms): 38 s on one H100.", "HISS single point with a search for lower states in our DFT code, 3 runs (245 atoms): 50 to 61 s each on one H200.", "HISS single point with a search for lower states in our DFT code (245 atoms): 79 s on one H100.", "r²SCAN displacements of hydrogen in our DFT code, 3 runs (245 atoms): 130 to 136 s each on 16 vCPUs (AMD EPYC)."]}